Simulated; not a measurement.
{"formula": "HgIn4P4S", "space_group": "R3m", "property": "point defect", "of": {"defect": "interstitial H"}, "method": {"name": "r²SCAN+rVV10 supercell at one k-point, searched from several starting structures in PBEsol, corrected for its size, and set against HSE06's band edges", "program": "VASP 6.6.1, with our DFT code for the band edges and the permittivity, and pydefect 0.10.1 for the correction", "known_error": "Hydrogen's levels were 0.07 eV from measured ones on average in eight semiconductors; formation energies were 0.5 eV off for Schottky and Frenkel pairs, nearly all in halides, and a like calculation of neutral oxygen vacancies was 0.8 eV off."}, "notes": ["Charges from +1 to −1 were calculated, in a supercell of 70 atoms whose images lie 11.0 Å apart. There, at one mean-value k-point, away from Γ, VASP relaxed twelve defect structures with PBEsol, and then, with r²SCAN+rVV10, the best at each charge that the defect held. A relaxation stops, often at its first step in the second functional, once it is predicted to gain under 4 meV more in the first or 8 meV in the second, and that gain is counted. One that runs out of steps may have up to 50 meV left. The size correction (after Kumagai and Oba) uses a static permittivity of 13.1 to 15.1 by axis.", "H₂ is taken as no richer than at 1000 K and 1 bar, and all else is at 0 K. Steam and hydrogen's other gaseous compounds are counted only as solids at 0 K, so in a crystal that hydrogen reduces easily the true formation energy is higher.", "Only its likeliest places were calculated, so a lower one may have been missed. Only the nearest neighbours are listed, so longer bonds may be left out.", "The remaining notes are on the crystal's structure and ground state.", "Without spin–orbit coupling, a narrow gap in r²SCAN+rVV10 of a compound of Sb, Te, Hg or Tl can be too wide as well as too narrow."], "values": {"host_band_gap_eV": 1.17, "stable_charges": [1, 0], "transition_levels": [{"charges": "+1/0", "above_valence_band_eV": 1.16, "below_conduction_band_eV": 0.01, "kind": "shallow donor"}], "formation_energy_with_fermi_level_at_valence_band_top_eV": {"+1": 0.39, "0": 1.55, "-1": 3.14}, "formation_energy_with_fermi_level_in_mid_gap_eV": 0.98, "growth_for_these_energies": {"favours_the_defect": "most", "chemical_potentials_from_elements_at_0_K_eV": {"H": -0.71}, "in_equilibrium_with": ["H₂ gas at 1000 K and 1 bar"]}}, "structure": {"cell": {"a": 4.158, "c": 51.099}, "sites": [["Hg", "3a", 0, 0, 0], ["In", "3a", 0, 0, 0.1974], ["In", "3a", 0, 0, 0.3976], ["In", "3a", 0, 0, 0.5969], ["In", "3a", 0, 0, 0.7975], ["P", "3a", 0, 0, 0.0481], ["P", "3a", 0, 0, 0.2474], ["P", "3a", 0, 0, 0.4477], ["P", "3a", 0, 0, 0.8475], ["S", "3a", 0, 0, 0.6455]], "relaxed_in": "r²SCAN+rVV10", "starting_structure": "a calculated one, made by putting other elements into a structure from the Materials Project or the Crystallography Open Database and relaxing it with the learned potential PET-OMat"}, "ground_state": {"method": "r²SCAN+rVV10", "program": "our DFT code", "energy_above_hull_meV_per_atom": 26, "magnetic_order": "none"}, "notes_on_the_results": {"notes": ["Aligned by the mean electrostatic potential, HSE06's valence-band top lies 0.24 eV below r²SCAN+rVV10's, and its conduction-band bottom 0.16 eV above r²SCAN+rVV10's, whose gap is 0.77 eV with the supercell's settings. These values leave out spin–orbit coupling, which narrows the ground state's gap by 0.04 eV. Unless it is said below, a deep level stays put while those edges move, so its depth changes by that edge's shift.", "The level (+1/0) is shallow: no deeper state of its electron was found by a search that began in PBEsol, and a hydrogen-like model with a calculated band mass of 0.098 free-electron masses binds it by under 0.01 eV. No negative state was found to be stable in the gap (though the crossing (+1/−1) lies only 0.20 eV inside the conduction band).", "At a charge of +1, it has 1 S at 1.34 Å.", "At a charge of −1 it or the atoms near it can rearrange, but the best such structure that was found misses being stable by 0.42 eV where it comes nearest: it has 4 In at 2.07 to 2.52 Å."]}, "run_times": {"this_property": ["Our DFT code, r²SCAN single point, 2 runs (10 atoms): 12 s (49 k-points) and 19 s (196 k-points) on 4 vCPUs (AMD EPYC).", "Our DFT code, r²SCAN single point with band energies, 2 runs (10 atoms, 121 k-points): 11 s (bands at 3 k-points) and 28 s (bands at 72 k-points) on 4 vCPUs (AMD EPYC).", "Our DFT code, HSE06 single point with band energies (10 atoms, 100 k-points, bands at 1 k-point): 29 min on 16 vCPUs (AMD EPYC).", "Our DFT code, r²SCAN single point with band energies (10 atoms, 100 k-points, bands at 4 k-points): 9 s on 4 vCPUs (AMD EPYC).", "Our DFT code, r²SCAN DFPT Γ-point phonons, permittivity and Born charges with their ground state (10 atoms, 121 k-points, 800-point k-mesh for the density and further k-points of its own for the field's response): 1.8 min on 16 vCPUs (AMD EPYC).", "pydefect, finite-size charge corrections, 12 runs: 3 to 4 s each on 4 vCPUs (Intel Xeon), summing to 40 s.", "Its runs, timed or not, include those on the perfect crystal, and any on an element, but not those behind its hull of competing phases."]}}